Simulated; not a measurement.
{"formula": "HfTe2S6", "space_group": "C2/m", "property": "Bader charges", "method": {"name": "r²SCAN+rVV10, with Bader's analysis of the density", "program": "our DFT code", "known_error": "In our tests on over 100 crystals, our DFT code's and VASP's mean charges of an element differed by 0.01 e in the median, and by about 0.3 e at most, in perchlorates, where our DFT code's match a calculation with all the electrons."}, "notes": ["Sites are numbered by element in the order of the structure's list, and are given only where an element's atoms differ by 0.05 e or more.", "A Bader charge is not an oxidation state: in a salt it's usually smaller, and in an alloy it also counts how the atoms share the space.", "Our own script averages the atoms' charges, and gives any maximum of the density on a bond between two like atoms of a non-metal or metalloid to those atoms.", "The values leave out spin–orbit coupling.", "The remaining notes are on the crystal's structure and ground state.", "Without spin–orbit coupling, a narrow gap in r²SCAN+rVV10 of a compound of Sb, Te, Hg or Tl can be too wide as well as too narrow."], "structure": {"cell": {"a": 12.118, "b": 3.73, "c": 10.611, "beta": 114.05}, "sites": [["Hf", "2a", 0, 0, 0], ["Te", "4i", 0.3336, 0, 0.6697], ["S", "4i", -0.0057, 0, 0.2369], ["S", "4i", 0.3361, 0, 0.4152], ["S", "4i", 0.3402, 0, 0.9191]], "relaxed_in": "r²SCAN+rVV10", "starting_structure": "a calculated one from the Alexandria database"}, "values": {"mean_charges_e": {"Hf": 2.23, "Te": 1.28, "S": -0.8}, "charges_of_unlike_sites_e": {"S1": -0.81, "S2": -0.63, "S3": -0.96}, "mean_basin_volumes_Å3": {"Hf": 12.4, "Te": 19.1, "S": 28.1}}, "ground_state": {"method": "r²SCAN+rVV10", "program": "our DFT code", "energy_above_hull_meV_per_atom": 82, "magnetic_order": "none"}, "run_times": {"this_property": ["Our DFT code, r²SCAN+rVV10 single point with Bader charges (9 atoms, 180 k-points): 28 s on 4 vCPUs (AMD EPYC)."]}}